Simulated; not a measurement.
{"material": "amorphous Hf₈₁Zr₁₉ oxynitride with 48% N", "family": "amorphous high-κ oxides", "design": {"base": "Hf", "second": "Zr", "second_percent": 19, "third": null, "third_percent": 0, "fourth": null, "fourth_percent": 0, "nitrogen": 48}, "nominal_atomic_percent": {"Hf": 31.0, "N": 29.63, "O": 32.1, "Zr": 7.27}, "method": "One cell of this glass, which learned potentials quenched from the melt and DFT then relaxed. One cell's values scatter about the glass's. Springs kept the hot anions from pairing. So fast a quench leaves more disorder than a real glass has, and the composition may really crystallise or unmix. VASP then calculated the cells in r²SCAN+rVV10 at one k-point, without spin. A cell counts as relaxed if no force is over 0.15 eV/Å. A learned potential proposes how the ions follow a strain or a field, and directions in which it slides are pinned. That can leave one cell's modulus a fifth too high. The moduli are Voigt's averages, an upper bound. Neighbours are counted within 1.32 times the cation's usual distance to its three nearest anions, and their means are over the cations. The mean bond length averages each kind of bond's median. The formation energy is from the elements' crystals and molecules, whose runs had their own cutoff and k-meshes, with no correction. The electrons' responses are plain r²SCAN's. The spectrum is of independent electrons on a finer mesh, with the empty bands raised by HSE06's shift. Tauc's line is fitted where α is 30,000 to 200,000 per cm, and no gap is given where it ends well below the cells' lowest transitions. The index is at 633 nm, from ε∞ in a finite field, with that spectrum's dispersion.", "check_against_measurements": {"summary": "Against measurements on dense films and bulk glasses of oxides and oxynitrides, this method's mean error, and its root-mean-square error in a change, were: density 1% low and 5% (45 cases); Young's modulus 18% low and 21% (29 cases); index 1% high and 3% (34 cases); dielectric constant κ 3% low and 37% (76 cases); Tauc gap 13% low and 23% (31 cases, and 1 with no value). Over amorphous materials of all sorts, they were 1% high and 2% for 50 bond lengths, and 1% high and 13% for 53 coordination numbers. No formation energy or thermal conductivity was compared.", "properties": {"density": {"bar": "met", "least_change_taken_as_resolved": "12%"}, "Young's modulus": {"bar": "missed, with an error in a change of 21% (23% among films), against a bar of 11% and 64% for predicting no change", "least_change_taken_as_resolved": "26%"}, "refractive index": {"bar": "missed, with an error in a change of 4.1% among films, against a bar of 3.5% and 19% for predicting no change", "least_change_taken_as_resolved": "7%"}, "dielectric constant κ": {"bar": "missed, with an error in a change of 37% (45% among films), against a bar of 15% and 90% for predicting no change", "least_change_taken_as_resolved": "57%"}, "Tauc gap": {"bar": "missed, with an error in a change of 23%, against a bar of 9% and 39% for predicting no change", "least_change_taken_as_resolved": "26%"}, "mean bond length": {"bar": "missed, with an error in a change of 2.7% among films, against a bar of 2% and 22% for predicting no change", "least_change_taken_as_resolved": "4%"}, "mean coordination number": {"bar": "missed, with an error in a change of 13% (15% among films), against a bar of 10% and 69% for predicting no change", "least_change_taken_as_resolved": "17%"}}}, "atoms_in_the_cell": {"Hf": 32, "N": 30, "O": 33, "Zr": 7}, "density_g_per_cm3": 9.124, "youngs_modulus_gpa": 153.527, "mean_coordination": 5.923, "mean_bond_length_angstrom": 2.133, "formation_energy_ev_per_atom": -2.698, "bulk_modulus_gpa": 141.031, "shear_modulus_gpa": 58.217, "failures": [], "structure_from_the_learned_potential": {"cubic_cell_side_angstrom": 11.014, "positions_angstrom": {"Hf": [[9.951, 8.575, 5.823], [8.134, 3.761, 3.996], [9.187, 1.695, 0.628], [2.343, 5.676, 6.412], [4.904, 4.492, 1.098], [7.587, 10.65, 5.697], [10.371, 9.379, 8.613], [1.337, 8.411, 3.009], [6.135, 1.421, 2.929], [2.077, 9.183, 6.047], [1.741, 1.647, 0.386], [2.942, 1.166, 5.231], [2.901, 6.391, 9.285], [6.919, 3.932, 9.291], [0.723, 0.969, 8.356], [2.026, 3.579, 3.373], [10.77, 5.732, 4.068], [8.471, 4.587, 1.026], [7.367, 8.762, 8.162], [9.259, 6.851, 9.788], [8.661, 9.838, 2.924], [7.439, 7.011, 3.786], [5.657, 7.094, 10.681], [3.193, 9.85, 10.361], [4.326, 6.458, 3.585], [0.304, 0.291, 3.555], [8.398, 0.931, 8.473], [8.379, 5.522, 6.783], [5.248, 0.187, 7.571], [0.274, 3.12, 6.053], [7.055, 9.682, 0.235], [10.829, 10.099, 0.528]], "N": [[0.133, 1.007, 1.474], [1.97, 10.314, 4.138], [3.279, 4.769, 7.98], [9.504, 7.577, 7.809], [2.97, 7.55, 6.974], [8.146, 2.78, 2.093], [1.096, 1.998, 4.345], [7.601, 2.175, 10.076], [7.528, 7.901, 10.142], [4.23, 5.61, 5.451], [4.067, 0.56, 9.275], [6.69, 5.113, 0.013], [10.169, 2.22, 7.787], [7.518, 0.295, 3.757], [9.532, 4.051, 5.38], [8.798, 10.015, 7.319], [8.815, 4.963, 8.834], [10.661, 9.403, 2.49], [1.481, 2.519, 9.56], [4.902, 8.879, 0.462], [6.016, 9.432, 6.728], [7.01, 1.106, 6.931], [10.138, 3.54, 0.113], [0.707, 7.763, 4.967], [1.334, 4.755, 4.879], [8.733, 10.623, 0.975], [1.884, 1.884, 6.925], [9.967, 0.12, 9.656], [0.63, 9.929, 7.189], [6.713, 10.582, 9.39]], "O": [[4.519, 2.119, 6.808], [4.951, 7.171, 8.866], [4.96, 3.222, 9.814], [5.865, 5.969, 2.385], [5.957, 0.107, 1.293], [5.24, 2.588, 1.372], [3.919, 5.866, 10.964], [6.662, 4.213, 7.297], [9.231, 6.68, 5.174], [3.541, 4.901, 2.593], [2.416, 8.283, 9.555], [2.142, 9.395, 1.243], [10.551, 8.376, 10.388], [0.0, 4.192, 2.729], [6.956, 6.926, 7.174], [3.439, 8.18, 3.166], [3.645, 2.936, 4.486], [9.879, 10.54, 4.788], [2.037, 3.453, 1.234], [3.412, 0.557, 0.875], [8.16, 8.732, 4.708], [6.328, 2.873, 4.357], [9.768, 6.09, 0.592], [8.641, 5.468, 2.912], [3.552, 10.582, 6.423], [5.701, 7.641, 4.57], [0.587, 4.692, 7.376], [0.837, 6.546, 2.389], [7.503, 8.342, 2.185], [4.512, 0.416, 3.635], [7.033, 5.237, 4.973], [1.095, 5.517, 9.984], [1.399, 10.843, 10.168]], "Zr": [[3.976, 10.029, 2.214], [0.554, 5.023, 0.901], [3.251, 2.777, 8.399], [10.717, 3.858, 9.055], [5.49, 1.32, 10.599], [5.262, 3.823, 5.789], [5.052, 7.465, 6.596]]}}, "structure_relaxed_by_dft": {"cubic_cell_side_angstrom": 10.992, "positions_angstrom": {"Hf": [[9.926, 8.538, 5.821], [8.101, 3.73, 4.008], [9.178, 1.694, 0.665], [2.311, 5.705, 6.358], [4.844, 4.457, 1.039], [7.639, 10.677, 5.689], [10.402, 9.349, 8.608], [1.323, 8.363, 2.986], [6.126, 1.423, 2.934], [2.094, 9.152, 6.024], [1.754, 1.63, 0.375], [2.946, 1.158, 5.219], [2.872, 6.414, 9.226], [6.884, 3.912, 9.263], [0.734, 0.969, 8.338], [2.028, 3.564, 3.34], [10.735, 5.708, 4.045], [8.416, 4.6, 1.033], [7.353, 8.757, 8.153], [9.234, 6.826, 9.787], [8.648, 9.829, 2.919], [7.435, 7.004, 3.775], [5.629, 7.083, 10.672], [3.18, 9.793, 10.372], [4.354, 6.45, 3.527], [0.316, 0.284, 3.562], [8.398, 0.927, 8.483], [8.347, 5.501, 6.771], [5.237, 0.186, 7.554], [0.272, 3.115, 6.017], [7.063, 9.644, 0.261], [10.846, 10.049, 0.539]], "N": [[0.157, 1.006, 1.484], [2.021, 10.297, 4.076], [3.28, 4.779, 7.926], [9.506, 7.55, 7.804], [2.968, 7.54, 7.006], [8.11, 2.791, 2.079], [1.117, 1.982, 4.35], [7.573, 2.16, 10.069], [7.503, 7.878, 10.128], [4.197, 5.63, 5.406], [4.051, 0.545, 9.288], [6.652, 5.1, 10.975], [10.149, 2.212, 7.78], [7.6, 0.376, 3.749], [9.498, 4.049, 5.398], [8.825, 9.979, 7.3], [8.77, 4.945, 8.823], [10.642, 9.395, 2.523], [1.464, 2.521, 9.534], [4.859, 8.861, 0.499], [6.032, 9.426, 6.695], [7.004, 1.124, 6.934], [10.1, 3.548, 0.113], [0.727, 7.711, 4.968], [1.308, 4.716, 4.857], [8.739, 10.602, 0.973], [1.888, 1.89, 6.91], [9.964, 0.101, 9.645], [0.67, 9.911, 7.165], [6.695, 10.542, 9.374]], "O": [[4.504, 2.105, 6.802], [4.934, 7.242, 8.848], [4.918, 3.216, 9.845], [5.884, 5.943, 2.324], [5.966, 0.089, 1.319], [5.239, 2.573, 1.395], [3.887, 5.86, 10.897], [6.626, 4.218, 7.28], [9.207, 6.671, 5.165], [3.547, 4.881, 2.589], [2.319, 8.286, 9.526], [2.083, 9.369, 1.227], [10.526, 8.35, 10.386], [0.025, 4.16, 2.709], [6.931, 6.918, 7.173], [3.41, 8.144, 3.145], [3.644, 2.919, 4.462], [9.866, 10.531, 4.814], [2.08, 3.443, 1.2], [3.41, 0.54, 0.91], [8.143, 8.732, 4.688], [6.295, 2.866, 4.363], [9.738, 6.078, 0.611], [8.642, 5.439, 2.927], [3.563, 10.542, 6.405], [5.7, 7.635, 4.536], [0.578, 4.699, 7.342], [0.811, 6.519, 2.364], [7.485, 8.333, 2.162], [4.545, 0.392, 3.681], [7.008, 5.234, 4.956], [1.065, 5.537, 9.938], [1.403, 10.833, 10.158]], "Zr": [[3.94, 10.025, 2.27], [0.548, 4.993, 0.874], [3.237, 2.796, 8.379], [10.672, 3.865, 9.009], [5.467, 1.301, 10.618], [5.218, 3.837, 5.773], [5.053, 7.476, 6.573]]}}, "run_times": ["melt and quench on the learned potential PET-MAD-S 1.6 (with VASP's single points, to correct its pressure), 6 runs (99 to 102 atoms): 3,273 to 5,689 s each on 4 vCPUs (Intel Xeon).", "r²SCAN+rVV10 relaxation in VASP, 6 runs (99 to 102 atoms): 410 to 869 s each on 16 vCPUs (AMD EPYC, Intel Xeon).", "r²SCAN response to a field in VASP, 4 runs (99 to 102 atoms): 1,796 to 2,639 s each on 16 vCPUs (AMD EPYC).", "r²SCAN+rVV10 force constants in VASP, 4 runs (99 to 102 atoms): 928 to 1,230 s each on 16 vCPUs (AMD EPYC).", "r²SCAN+rVV10 elastic constants in VASP, 6 runs (99 to 102 atoms): 1,084 to 1,885 s each on 16 vCPUs (AMD EPYC).", "HSE06 levels in VASP, 4 runs (99 to 102 atoms): 224 to 376 s each on 16 vCPUs (AMD EPYC, Intel Xeon).", "r²SCAN optical spectrum in VASP, 4 runs (99 to 102 atoms): 670 to 1,229 s each on 16 vCPUs (AMD EPYC)."]}